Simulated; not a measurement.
{"formula": "Mg2Co2Sn", "space_group": "P4/mbm", "property": "plasma frequency and Fermi velocity", "method": {"name": "r²SCAN", "program": "The DFT code and BoltzTraP2 26.3.1", "known_error": "In our tests on 28 metals, its plasma frequencies missed the measured ones by 13% in the median and were mostly too high, most of all in the magnets Fe and FeSn, at 1.7 and 2.6 times the measured."}, "notes": ["BoltzTraP2 interpolated the bands from 432 irreducible k-points. The sums over the Fermi surface are at 300 K, without spin–orbit coupling. The plasma frequency is Drude's, unscreened. All electrons are taken to have one mean free path λ, which isn't calculated. Correlations that make electrons heavier are left out.", "These are the figures of the magnetic order that is given, and can change much with that order.", "The remaining notes are on the crystal's structure and ground state.", "r²SCAN puts the magnetic metals Cr, Fe and Co too low in energy beside many of their compounds, so one that has been made can seem unstable, most of all where that element is among its competing phases.", "r²SCAN can give a metal moments that are too large, or that the real one lacks, and can choose the wrong order."], "structure": {"cell": {"a": 6.354, "c": 4.215}, "sites": [["Mg", "4g", 0.1657, 0.6657, 0], ["Co", "4h", 0.3776, 0.8776, 0.5], ["Sn", "2b", 0, 0, 0.5]], "relaxed_in": "r²SCAN", "starting_structure": "a calculated one from the Alexandria database"}, "values": {"plasma_frequency_eV": 2.16, "rms_fermi_velocity_1e5_m_per_s": 2.01, "resistivity_times_mean_free_path_1e-16_ohm_m2": 24.5, "lowest_plasma_frequency_eV": 1.18, "highest_plasma_frequency_eV": 2.5, "resistivity_times_mean_free_path_along_best_axis_1e-16_ohm_m2": 19.2, "resistivity_times_mean_free_path_along_worst_axis_1e-16_ohm_m2": 54.6}, "ground_state": {"method": "r²SCAN", "program": "dft", "energy_above_hull_meV_per_atom": 228, "magnetic_order": "antiferromagnetic"}, "notes_on_the_results": {"notes": ["The plasma frequency is 2.50 eV in the ab plane and 1.18 along c, with a root mean square of 2.16. On their own k-mesh, these sums have 0.75 states per eV and atom at the Fermi level.", "The resistivity times λ is 19.2 × 10⁻¹⁶ Ω m² in the ab plane and 54.6 along c, with a harmonic mean of 24.5."]}, "run_times": {"this_property": ["r²SCAN single point with band energies, 8 runs (20 atoms, 256 k-points, spin-polarised): from 21 s (bands at 32 k-points) to 4.5 min (bands at 320 k-points) on 16 vCPUs, summing to 12 min.", "BoltzTraP2, band interpolation and Boltzmann transport, 4 runs (20 atoms, 16 bands): from 4 s (32 irreducible k-points) to 5 s (432 irreducible k-points) on 4 vCPUs (Intel Xeon), summing to 17 s.", "Together these used 3.1 vCPU-hours."]}}